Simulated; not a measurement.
{"formula": "NaZr2TiF11", "space_group": "C2/m", "property": "lattice thermal conductivity", "of": {"temperature_K": 300}, "method": {"name": "harmonic phonons by finite displacements in r²SCAN+U", "program": "Our DFT code for the forces and phonopy 4.13 for the interpolation, with our own scripts for the force constants and sums", "known_error": "In our tests of r²SCAN, 11 of 136 crystals with a measured structure had an imaginary mode, and in 7 crystals whose lowest mode was at 20i to 73i cm⁻¹, VASP's lay within 9 cm⁻¹ of it."}, "notes": ["Wavevectors q are in the reciprocal axes of the conventional cell.", "The remaining notes are on the crystal's structure and ground state.", "In our tests on five chlorides and bromides, the gap in r²SCAN with a U was up to 1.5 eV too narrow. We have tested no fluoride, whose gap may be several eV too narrow.", "r²SCAN+U can choose the wrong magnetic order, or give one to a crystal that really has none."], "caution": "The crystal's structure or ground state is in some doubt; see the notes after the results.", "structure": {"cell": {"a": 9.239, "b": 6.81, "c": 7.855, "beta": 116.3}, "sites": [["Na", "2a", 0, 0, 0], ["Zr", "4i", 0.4984, 0, 0.7679], ["Ti", "2c", 0, 0, 0.5], ["F", "2d", 0, 0.5, 0.5], ["F", "4g", 0, 0.3304, 0], ["F", "4i", 0.2531, 0, 0.6478], ["F", "4i", 0.2652, 0, 0.1075], ["F", "8j", 0.0122, 0.2087, 0.3037]], "relaxed_in": "r²SCAN+U (U = 1.4 eV on Ti)", "starting_structure": "a calculated one from the Materials Project"}, "values": {"conductivity_W_per_m_K": null}, "ground_state": {"method": "r²SCAN+U", "program": "our DFT code", "energy_above_hull_meV_per_atom": 12, "magnetic_order": "ferromagnetic", "kind_of_order_is_decided_in_this_method": false}, "notes_on_the_results": {"notes": ["No conductivity was calculated, since the Boltzmann equation needs every phonon to be real.", "There are imaginary modes at 6 of the 6 wavevectors that were calculated. The lowest calculated mode is 55i cm⁻¹ at q = (1/2, 1/2, 1/2). It has 86% of its kinetic energy on Na and 14% on F, and moves the atoms mostly along c. Na moves furthest. So the crystal would distort at 0 K, unless zero-point motion prevents it. Heat can make such a structure stable, which harmonic phonons can't show.", "The remaining notes are on the crystal's structure and ground state.", "The magnetic order is undecided, since the lowest states are too close to rank with confidence.", "The gap depends on the order: in r²SCAN+U and on the same k-points, another state, with opposed spins and no net moment, has a gap that is 0.08 eV wider."]}, "run_times": {"this_property": ["Our DFT code, r²SCAN+U single point, 128 runs (spin-polarised): from 16 s (15 atoms, 128 k-points) to 2.4 min (30 atoms, 64 k-points) on 16 vCPUs (AMD EPYC), summing to 3.0 h.", "Our DFT code, PBEsol+U single point, 4 runs (15 atoms, spin-polarised): from 8 s (30 k-points, light settings) to 14 s (48 k-points) on 4 vCPUs (AMD EPYC), summing to 42 s.", "Our DFT code, PBEsol+U single point (15 atoms, 192 k-points, spin-polarised): 12 s on 16 vCPUs (AMD EPYC).", "Our DFT code, PBEsol+U search for the lowest filling of the orbitals, 2 runs (15 atoms, 12 k-points, spin-polarised, light settings): 6 to 67 s each on 4 vCPUs (AMD EPYC).", "Our DFT code, PBEsol+U relaxation (15 atoms, 48 k-points, spin-polarised, 6 steps): 12 s on 16 vCPUs (AMD EPYC).", "Our DFT code, PBEsol+U single point with band energies, 3 runs (15 atoms, 192 k-points, spin-polarised): from 12 s (bands at 15 k-points) to 16 s (bands at 68 k-points) on 16 vCPUs (AMD EPYC), summing to 44 s.", "Our DFT code, PBEsol+U DFPT permittivity and Born charges with their ground state (15 atoms, 75 k-points, further k-points of its own for the field's response, spin-polarised): 96 s on 16 vCPUs (AMD EPYC).", "phonopy, phonon spectrum and thermal properties from given force constants (15 atoms): 6 s on 4 vCPUs (AMD EPYC).", "phonopy, phonon density of states from given force constants (15 atoms): 3 s on 4 vCPUs (AMD EPYC).", "Together these used 49 vCPU-hours."]}}